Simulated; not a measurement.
{"material": "amorphous SiO₂/largely crystalline HfO₂ with an oxide layer of 75% Li and 25% Ca", "family": "dipole layers between amorphous silica and largely crystalline hafnia", "design": {"dopant": "Li", "codopant": "Ca", "share": 25}, "added_cations_1e14_per_cm2": {"Ca": 1.81, "Li": 5.44}, "method": "Learned potentials made this structure. NEP89 quenched the two films, and PET-MAD relaxed them, and then, with every mass set to 25 u, melted the middle of the stack at 5000 K, held it at 3200 K for 4.5 ps, cooled it to 1400 K in 9 ps and then to 100 K, and relaxed it. r²SCAN at 500 eV (PAW, Γ point, dipole correction) then relaxed it for up to 12 steps, towards 0.12 eV/Å. Atoms tagged 0 stayed where the potentials put them, and those tagged 2 moved as one body. The undoped stacks' and crystalline oxides' values were calculated beforehand in the DFT code, with the same PAW files. A threshold shift is the vacuum step of a blank, which is the same stack with a layer of HfO₂, less this stack's.", "check_against_measurements": "This method missed its check: for six elements, differences between mean shifts were 0.32 V off, where 0.25 was allowed and predicting no change gives 0.44. That supports a large change's direction, and not its size. The other quantities are unchecked. No measured shift was compared for Ca. No measured shift was compared for Li.", "limits": "There is no silicon channel, gate metal or fixed charge, and the layer was put at the interface by hand. The potentials have no explicit long-range electrostatics. PET-MAD's energies favour large dipoles more than r²SCAN's do, so it probably exaggerates differences between layers. The slab's free faces can set its gap. The melt's height is fixed by an assumed volume for each oxide, which the added thickness mostly repeats.", "note": "This is one small glass. Its step scatters from glass to glass by 0.6 to 1.2 V, depending on the layer, so only the mean of many is a prediction. A state's shares are as the DFT code divides it among the atoms, and another division would give other shares.", "zero_of_the_shifts": "The blank only adds HfO₂ to HfO₂, which should shift nothing, yet its vacuum step lies 0.26 ± 0.05 V from that of the stack with no layer, for an unknown cause. So the zero of these shifts is unsure by about that much, and those from the blank were mostly more negative than the measured ones.", "threshold_shift_of_all_cells_V": {"mean": -0.872, "standard_error": 0.086, "cells": 127, "mean_from_the_stack_with_no_layer": -0.613}, "r2SCAN": {"vacuum_step_hafnia_less_silica_eV": -0.439, "slab_gap_eV": 4.437, "highest_filled_state_shares": {"O": 0.95, "Si": 0.0, "Hf": 0.04, "Ca": 0.0, "Li": 0.01}, "lowest_empty_state_shares": {"O": 0.39, "Si": 0.0, "Hf": 0.61, "Ca": 0.0, "Li": 0.0}, "threshold_shift_V": -1.08, "largest_force_left_eV_per_angstrom": 0.091, "dopants": {"Ca": {"effective_coordination_number": 3.89, "oxygen_bond_angstrom": 2.292, "share_of_its_oxygens_on_Si": 0.67, "share_of_its_oxygens_on_Hf": 0.56}, "Li": {"effective_coordination_number": 3.0, "oxygen_bond_angstrom": 1.918, "share_of_its_oxygens_on_Si": 0.69, "share_of_its_oxygens_on_Hf": 0.38}}, "Si_O_Si_bridges": 42, "oxygens_on_one_Si": 12, "O_O_bonds": 0}, "structure_from_the_learned_potentials": {"cell_angstrom": [10.5, 10.5, 28.0], "elements": "O Si O Si O O O Si O O Si Si O O Si Si O Si O Si O O O O O O Si O O Si Si O Si O O O O O O O O O Si O Si Si Si Si O O O O O O O O Si Si O O O O Si Si O O Si O O O O Si O O Hf O Hf O O O O O O O Hf Hf O Hf O O O O O O O O O O O Hf O Hf O O O Hf Hf O Hf O Hf O O O O Hf O O O O O Hf Hf Hf O Hf O Hf O O O O O Hf Hf O Hf Hf Hf O Hf O Hf O O Ca Li Li Li O O O Li O Ca Li Li", "tags": "1001101011100111000101100011100111001000000110010111100010001011001111101211211111111112221221112222222121112221222121212221111122212112222111221111111111111", "positions_angstrom": [[7.124, 1.38, 14.322], [8.084, 5.656, 6.766], [2.458, 1.23, 7.962], [0.156, 1.414, 12.211], [3.845, 5.775, 10.001], [4.621, 7.228, 5.671], [4.391, 3.542, 11.474], [8.967, 0.831, 7.35], [2.302, 6.859, 13.783], [7.953, 9.554, 13.208], [3.266, 4.486, 10.784], [7.81, 8.662, 6.967], [7.625, 8.585, 8.6], [8.335, 6.734, 10.732], [1.478, 6.312, 12.475], [6.534, 9.082, 9.703], [8.011, 5.58, 8.394], [2.859, 3.557, 5.933], [8.404, 7.239, 6.439], [6.778, 6.471, 11.215], [5.014, 1.647, 7.408], [6.847, 6.545, 12.802], [0.757, 0.924, 13.613], [6.356, 9.006, 6.335], [0.539, 3.223, 8.13], [4.599, 8.04, 8.134], [6.846, 2.978, 14.211], [9.375, 4.384, 10.371], [5.966, 7.729, 10.457], [5.016, 5.669, 6.085], [3.93, 6.607, 8.56], [7.12, 10.09, 10.833], [1.221, 7.373, 9.453], [10.487, 5.964, 12.947], [9.648, 1.973, 6.401], [4.716, 5.544, 7.663], [2.331, 3.371, 9.972], [10.43, 6.488, 9.118], [6.643, 5.344, 6.001], [5.637, 10.237, 8.924], [2.336, 6.854, 8.318], [2.965, 3.714, 7.544], [6.07, 1.26, 8.555], [6.746, 3.159, 12.526], [7.321, 10.299, 14.576], [10.417, 3.417, 6.612], [4.815, 8.59, 6.605], [2.765, 7.604, 15.165], [9.85, 0.458, 8.644], [9.564, 9.377, 10.949], [0.492, 2.966, 12.111], [9.034, 1.148, 12.031], [1.571, 7.186, 11.066], [3.967, 4.629, 5.338], [7.546, 1.38, 7.908], [0.984, 8.976, 9.21], [8.398, 10.179, 11.79], [3.644, 0.997, 6.82], [3.87, 9.921, 6.39], [9.304, 4.615, 6.381], [2.374, 4.961, 12.061], [1.226, 3.705, 5.629], [9.065, 5.732, 9.638], [6.009, 3.443, 11.106], [8.76, 9.914, 6.562], [3.258, 1.998, 5.573], [0.06, 10.132, 9.867], [8.49, 9.975, 15.633], [6.08, 2.334, 9.866], [6.372, 4.975, 10.655], [0.82, 0.737, 10.806], [2.073, 2.758, 8.496], [10.171, 2.634, 17.007], [3.256, 9.097, 20.84], [8.488, 3.866, 17.092], [10.164, 5.176, 16.746], [1.504, 7.982, 21.126], [2.025, 9.033, 15.255], [3.548, 9.923, 17.452], [1.262, 3.66, 15.117], [1.561, 7.718, 19.015], [6.891, 7.607, 16.815], [4.987, 5.017, 18.774], [3.231, 2.367, 16.952], [3.143, 1.135, 18.533], [3.212, 6.225, 18.46], [6.426, 10.02, 17.791], [10.254, 0.07, 22.229], [8.503, 4.167, 22.655], [5.002, 4.166, 22.662], [2.374, 7.165, 16.727], [8.506, 1.361, 22.604], [1.506, 9.421, 22.653], [4.891, 7.623, 18.617], [8.47, 5.228, 18.627], [1.435, 5.188, 18.638], [10.253, 9.097, 20.839], [8.502, 9.419, 22.655], [5.003, 6.61, 22.605], [3.255, 5.317, 22.231], [10.251, 1.32, 20.644], [3.256, 0.066, 22.232], [1.501, 6.611, 22.598], [8.56, 2.553, 18.983], [1.5, 1.362, 22.601], [10.377, 1.194, 18.448], [10.237, 6.391, 18.448], [5.016, 2.164, 18.894], [6.754, 0.068, 22.231], [3.256, 3.847, 20.84], [8.502, 2.731, 21.129], [0.4, 0.162, 16.718], [6.75, 3.848, 20.841], [3.256, 1.32, 20.649], [5.004, 9.418, 22.658], [1.539, 3.798, 17.068], [6.748, 6.571, 20.649], [8.721, 0.025, 18.626], [6.751, 9.099, 20.839], [1.544, 2.505, 18.908], [10.253, 6.569, 20.645], [8.502, 7.982, 21.129], [6.752, 5.316, 22.233], [1.519, 9.084, 17.366], [6.618, 5.015, 16.866], [8.383, 8.989, 17.377], [8.385, 7.7, 19.027], [5.161, 8.871, 16.736], [1.506, 4.169, 22.655], [3.255, 6.57, 20.647], [5.007, 1.361, 22.607], [6.841, 2.478, 17.042], [8.505, 6.608, 22.599], [5.007, 3.624, 17.153], [6.666, 6.297, 18.483], [10.255, 3.845, 20.84], [5.004, 7.98, 21.13], [1.505, 2.731, 21.127], [10.255, 5.317, 22.228], [1.498, 10.455, 18.941], [6.973, 1.252, 18.585], [10.177, 8.024, 17.182], [5.003, 2.73, 21.131], [6.752, 1.322, 20.647], [5.456, 3.56, 14.897], [2.354, 2.939, 13.488], [10.45, 5.026, 14.819], [8.885, 7.023, 12.614], [0.538, 10.049, 14.839], [3.365, 4.858, 16.879], [8.112, 3.81, 14.873], [5.922, 9.69, 15.068], [9.693, 4.319, 12.185], [4.388, 7.512, 15.291], [6.145, 6.044, 14.848], [0.224, 3.281, 10.262], [0.131, 1.886, 15.304]]}, "structure_after_r2SCAN": {"cell_angstrom": [10.5, 10.5, 28.0], "elements": "O Si O Si O O O Si O O Si Si O O Si Si O Si O Si O O O O O O Si O O Si Si O Si O O O O O O O O O Si O Si Si Si Si O O O O O O O O Si Si O O O O Si Si O O Si O O O O Si O O Hf O Hf O O O O O O O Hf Hf O Hf O O O O O O O O O O O Hf O Hf O O O Hf Hf O Hf O Hf O O O O Hf O O O O O Hf Hf Hf O Hf O Hf O O O O O Hf Hf O Hf Hf Hf O Hf O Hf O O Ca Li Li Li O O O Li O Ca Li Li", "tags": "1001101011100111000101100011100111001000000110010111100010001011001111101211211111111112221221112222222121112221222121212221111122212112222111221111111111111", "positions_angstrom": [[7.09, 1.312, 13.977], [8.084, 5.656, 6.766], [2.458, 1.23, 7.962], [0.249, 1.42, 12.106], [3.857, 5.785, 9.989], [4.621, 7.228, 5.671], [4.45, 3.569, 11.43], [8.967, 0.831, 7.35], [2.332, 6.765, 13.622], [7.989, 9.46, 13.069], [3.297, 4.476, 10.742], [7.81, 8.662, 6.967], [7.625, 8.585, 8.6], [8.343, 6.788, 10.671], [1.463, 6.235, 12.368], [6.561, 9.121, 9.701], [8.011, 5.58, 8.394], [2.859, 3.557, 5.933], [8.404, 7.239, 6.439], [6.793, 6.512, 11.15], [5.014, 1.647, 7.408], [6.915, 6.522, 12.726], [0.948, 0.88, 13.434], [6.356, 9.006, 6.335], [0.539, 3.223, 8.13], [4.599, 8.04, 8.134], [6.945, 2.924, 13.977], [9.326, 4.383, 10.359], [5.97, 7.799, 10.471], [5.016, 5.669, 6.085], [3.93, 6.607, 8.56], [7.205, 10.181, 10.742], [1.219, 7.378, 9.432], [10.47, 5.909, 12.829], [9.648, 1.973, 6.401], [4.716, 5.544, 7.663], [2.376, 3.341, 9.958], [10.43, 6.488, 9.118], [6.643, 5.344, 6.001], [5.637, 10.237, 8.924], [2.336, 6.854, 8.318], [2.965, 3.714, 7.544], [6.07, 1.26, 8.555], [6.886, 3.212, 12.326], [7.33, 10.272, 14.377], [10.417, 3.417, 6.612], [4.815, 8.59, 6.605], [2.886, 7.537, 14.922], [9.85, 0.458, 8.644], [9.628, 9.366, 10.908], [0.522, 2.976, 12.029], [9.131, 1.124, 11.996], [1.593, 7.168, 11.016], [3.967, 4.629, 5.338], [7.546, 1.38, 7.908], [0.984, 8.976, 9.21], [8.47, 10.179, 11.721], [3.644, 0.997, 6.82], [3.87, 9.921, 6.39], [9.304, 4.615, 6.381], [2.357, 4.894, 11.977], [1.226, 3.705, 5.629], [9.065, 5.743, 9.631], [6.054, 3.511, 10.987], [8.76, 9.914, 6.562], [3.258, 1.998, 5.573], [0.092, 10.143, 9.833], [8.51, 10.053, 15.439], [6.072, 2.377, 9.79], [6.357, 5.051, 10.536], [0.892, 0.764, 10.696], [2.073, 2.758, 8.496], [10.302, 2.536, 16.694], [3.369, 8.976, 20.496], [8.616, 3.743, 16.815], [10.271, 5.076, 16.444], [1.617, 7.862, 20.782], [2.183, 8.98, 14.987], [3.656, 9.816, 17.187], [1.392, 3.585, 14.833], [1.645, 7.608, 18.69], [6.998, 7.486, 16.488], [5.108, 4.898, 18.474], [3.347, 2.255, 16.608], [3.249, 1.034, 18.204], [3.339, 6.102, 18.16], [6.53, 9.86, 17.545], [10.368, -0.051, 21.885], [8.616, 4.047, 22.311], [5.115, 4.046, 22.318], [2.503, 7.082, 16.461], [8.619, 1.241, 22.26], [1.619, 9.301, 22.308], [5.012, 7.504, 18.32], [8.602, 5.113, 18.335], [1.56, 5.085, 18.32], [10.366, 8.977, 20.495], [8.616, 9.299, 22.311], [5.116, 6.489, 22.261], [3.368, 5.196, 21.887], [10.364, 1.199, 20.3], [3.369, -0.054, 21.887], [1.614, 6.491, 22.254], [8.667, 2.435, 18.635], [1.613, 1.242, 22.257], [10.481, 1.085, 18.121], [10.36, 6.293, 18.117], [5.128, 2.052, 18.553], [6.867, -0.053, 21.887], [3.37, 3.727, 20.496], [8.615, 2.611, 20.785], [0.505, 0.062, 16.399], [6.863, 3.728, 20.497], [3.369, 1.2, 20.305], [5.118, 9.298, 22.314], [1.672, 3.699, 16.772], [6.862, 6.45, 20.305], [8.838, -0.092, 18.31], [6.864, 8.978, 20.495], [1.661, 2.398, 18.57], [10.367, 6.449, 20.3], [8.616, 7.862, 20.784], [6.866, 5.196, 21.889], [1.617, 8.994, 17.072], [6.755, 4.873, 16.6], [8.489, 8.879, 17.068], [8.5, 7.583, 18.689], [5.245, 8.758, 16.498], [1.62, 4.049, 22.31], [3.368, 6.45, 20.303], [5.12, 1.24, 22.263], [6.955, 2.331, 16.698], [8.618, 6.488, 22.255], [5.125, 3.498, 16.867], [6.802, 6.177, 18.176], [10.368, 3.725, 20.496], [5.117, 7.86, 20.786], [1.619, 2.611, 20.783], [10.368, 5.197, 21.884], [1.597, 10.353, 18.63], [7.087, 1.118, 18.248], [10.281, 7.924, 16.831], [5.116, 2.61, 20.787], [6.866, 1.202, 20.303], [5.553, 3.504, 14.644], [2.556, 2.787, 13.322], [10.556, 4.905, 14.573], [8.894, 6.995, 12.567], [0.71, 9.963, 14.563], [3.506, 4.762, 16.563], [8.254, 3.685, 14.609], [5.936, 9.665, 14.855], [9.599, 4.219, 12.185], [4.499, 7.433, 15.006], [6.173, 5.938, 14.678], [0.223, 3.354, 10.225], [0.279, 1.781, 15.05]]}, "run_times": ["melt and quench of 2 cells with the learned potential PET-MAD, 64 runs (157 atoms): 1,968 to 5,883 s each on 4 vCPUs (AMD EPYC, Intel Xeon).", "r²SCAN relaxation, 127 runs (157 atoms): 94 to 970 s each on 16 vCPUs (AMD EPYC, Intel Xeon).", "HSE06 single point, 4 runs (157 atoms): 369 to 795 s each on 16 vCPUs (AMD EPYC, Intel Xeon)."]}